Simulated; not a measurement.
{"formula": "Tl3BiSc2S6", "space_group": "C2/m", "property": "relaxed structure and formation energy", "method": {"name": "r²SCAN", "program": "dft", "known_error": "On compounds other than oxides and halides in our tests, it missed measured formation enthalpies by 0.06 eV per atom and volumes by 1.6% on average. Its competing phases and elements may have used any of our builds. Put on one zero, their energies agreed within 0.13 meV per atom in nine of ten, but about one magnetic run in fifty ended in another state."}, "notes": ["A learned potential took the relaxation's first steps, and DFT finished it. No distortion of lower symmetry was looked for, except any that an order of spins or orbitals brings, so the crystal may be unstable against one.", "The values with spin–orbit coupling rest on a further run, with no atom moved. All the others leave it out. In our tests on four compounds of Pb, formation energies lay 0.12 eV per atom below measured enthalpies on average without the coupling, and 0.03 below with it.", "The hull is built from a list of measured and predicted phases of these elements, in the same method. Most of those were relaxed by a learned potential and then loosely by DFT, which in a few left the potential's cell as it was.", "In our tests the cohesive energies of 22 transition metals missed by 0.4 eV per atom on average, and a compound carries its elements' errors in proportion.", "Without spin–orbit coupling, which lowers free atoms of Tl, Pb, Bi and Po, the cohesive energy is too high.", "A label such as Tl1 counts that element's sites, in the structure's order.", "Our list of phases has no other structure of this formula, so none was compared.", "Without spin–orbit coupling, the gap in r²SCAN of a compound of Pb, Bi or Po can be far wider than the real one, as it is in PbTe and Bi₂Te₃.", "With spin–orbit coupling a gap in r²SCAN is usually too narrow, so it needn't be nearer the real one than the gap without."], "structure": {"cell": {"a": 6.778, "b": 11.721, "c": 7.775, "beta": 106.82}, "sites": [["Tl", "2a", 0, 0, 0], ["Tl", "4g", 0, 0.3376, 0], ["Bi", "2d", 0, 0.5, 0.5], ["Sc", "4h", 0, 0.1667, 0.5], ["S", "4i", 0.2092, 0, 0.6915], ["S", "8j", 0.2423, 0.3226, 0.6954]], "relaxed_in": "r²SCAN", "before_relaxation": {"source": "a calculated one from the Alexandria database", "space_group": "C2/m", "cell": {"a": 6.811, "b": 11.779, "c": 7.794, "beta": 106.87}, "sites": [["Tl", "2a", 0, 0, 0], ["Tl", "4g", 0, 0.3376, 0], ["Bi", "2d", 0, 0.5, 0.5], ["Sc", "4h", 0, 0.1668, 0.5], ["S", "4i", 0.2086, 0, 0.6915], ["S", "8j", 0.2425, 0.3224, 0.6952]]}}, "values": {"formation_energy_eV_per_atom": -1.221, "energy_above_hull_meV_per_atom": 6, "cohesive_energy_eV_per_atom": 4.08, "band_gap_eV": 0.99, "gap_is_direct": false, "least_direct_gap_eV": 1.9, "density_g_per_cm3": 6.2, "volume_Å3_per_atom": 24.64, "magnetic_order": "none", "formation_energy_with_spin_orbit_eV_per_atom": -1.153, "band_gap_with_spin_orbit_eV": 0.72, "least_direct_gap_with_spin_orbit_eV": 1.59, "dimensions_of_bonding": 3, "is_polar": false, "nearest_neighbours_Å": {"Sc–S": 2.61, "Bi–S": 2.79, "Tl–S": 3.12}, "neighbours": {"Tl1": "6 S (2 at 3.12 and 4 at 3.25 Å)", "Tl2": "6 S (2 at 3.13, 2 at 3.24 and 2 at 3.25 Å)", "Bi": "6 S (2 at 2.79 and 4 at 2.81 Å) [BiS₆ octahedron, angles 84 to 96°]", "Sc": "6 S (2 at 2.61 and 4 at 2.63 Å) [ScS₆ octahedron, angles 83 to 93°]", "S1": "2 Sc at 2.61 Å, 1 Bi at 2.79 Å and 3 Tl (1 at 3.12 and 2 at 3.24 Å)", "S2": "2 Sc at 2.63 Å, 1 Bi at 2.81 Å and 3 Tl (1 at 3.13 and 2 at 3.25 Å)"}, "shortest_distances_of_other_pairs_Å": {"Tl–Tl": 3.81, "Bi–Sc": 3.91, "Sc–Sc": 3.91}, "lowest_mixture_of_other_formulas": [{"formula": "TlScS2", "space_group": "P6_3/mmc", "share_of_atoms": 0.667, "formation_energy_eV_per_atom": -1.594, "structure_is_from": "the Materials Project"}, {"formula": "TlBiS2", "space_group": "R-3m", "share_of_atoms": 0.333, "formation_energy_eV_per_atom": -0.492, "structure_is_from": "the Materials Project"}], "energy_above_that_mixture_meV_per_atom": 6}, "notes_on_the_results": {"notes": ["Through its 6 S, each Tl shares edges with 6 Tl, 2 Bi and 4 Sc, and corners with 2 Bi and 4 Sc. Through its 6 S, Bi shares edges with 6 Tl and 6 Sc, and corners with 6 Tl. Through its 6 S, Sc shares edges with 6 Tl, 3 Bi and 3 Sc, and corners with 6 Tl.", "The formation energy is relative to hcp Tl, rhombohedral Bi, hcp Sc (ferromagnetic in r²SCAN, unlike the real metal; the moments lower that metal by about 40 meV per Sc atom) and orthorhombic S₈.", "No moments survive from a start with parallel spins.", "The band gap is indirect, from the zone-boundary point k = (0, 0, 0.5) to the zone-boundary point k = (0.5, 0.5, −0.5). The least direct gap lies at the zone-boundary point k = (0, 0, 0.5). Here k is in the reciprocal axes of the conventional cell."]}, "run_times": {"relaxation_and_ground_state": ["The learned potential PET-MAD, first guess at the structure, which DFT may not use (12 atoms): 12 s on 4 vCPUs (AMD EPYC).", "r²SCAN single point, 2 runs (12 atoms): 6 s (3×3×3 k-mesh) and 15 s (32 k-points, spin-polarised) on 4 vCPUs (Intel Xeon).", "r²SCAN relaxation (12 atoms, 32 k-points, 5 steps): 24 s on 4 vCPUs (Intel Xeon).", "r²SCAN relaxation (12 atoms, 180 k-points, 4 steps): 11 s on 16 vCPUs (AMD EPYC).", "r²SCAN single point with band energies (12 atoms, 32 k-points, bands at 76 k-points): 6 s on 16 vCPUs (AMD EPYC).", "r²SCAN single point with band energies, 2 runs (12 atoms, 32 k-points): 9 s (bands at 10 k-points) and 23 s (bands at 46 k-points) on 4 vCPUs (Intel Xeon).", "r²SCAN+SOC single point with band energies, 2 runs (12 atoms, 3×3×3 k-mesh): 9 s (bands at 11 k-points) and 12 s (with a search for the band edges over many further k-points) on 16 vCPUs.", "Together these used 16 vCPU-minutes."]}}